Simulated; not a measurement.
{"formula": "CrMnPd6", "space_group": "P4/mmm", "property": "Bader charges", "method": {"name": "r²SCAN, with Bader's analysis of the density", "program": "our DFT code", "known_error": "In our tests on over 100 crystals, our DFT code's and VASP's mean charges of an element differed by 0.01 e in the median, and by about 0.3 e at most, in perchlorates, where our DFT code's match a calculation with all the electrons."}, "notes": ["A Bader charge is not an oxidation state: in a salt it's usually smaller, and in an alloy it also counts how the atoms share the space.", "Our own script averages the atoms' charges, and gives any maximum of the density on a bond between two like atoms of a non-metal or metalloid to those atoms.", "Electrons between the atoms, as in an electride, count as an atom's unless the density has a maximum there.", "The remaining notes are on the crystal's structure and ground state.", "r²SCAN puts the magnetic metals Cr, Fe and Co too low in energy beside many of their compounds, so one that has been made can seem unstable, most of all where that element is among its competing phases.", "r²SCAN can give a metal moments that are too large, or that the real one lacks, and can choose the wrong order."], "structure": {"cell": {"a": 3.895, "c": 7.81}, "sites": [["Cr", "1a", 0, 0, 0], ["Mn", "1b", 0, 0, 0.5], ["Pd", "1c", 0.5, 0.5, 0], ["Pd", "1d", 0.5, 0.5, 0.5], ["Pd", "4i", 0, 0.5, 0.2489]], "relaxed_in": "r²SCAN", "starting_structure": "a calculated one from the Alexandria database"}, "values": {"mean_charges_e": {"Cr": 1.03, "Mn": 0.97, "Pd": -0.33}, "mean_basin_volumes_Å3": {"Cr": 10.7, "Mn": 10.8, "Pd": 16.2}}, "ground_state": {"method": "r²SCAN", "program": "our DFT code", "energy_above_hull_meV_per_atom": 5, "magnetic_order": "antiferromagnetic"}, "run_times": {"this_property": ["Our DFT code, r²SCAN single point with Bader charges (32 atoms, 196 k-points, spin-polarised): 85 s on 16 vCPUs (AMD EPYC)."]}}